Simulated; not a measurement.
{"film": "amorphous In–Zn oxide (In:Zn = 1:1)", "defect": "an oxygen vacancy", "method": "Plane-wave PAW DFT in VASP 6.6.1, with the potentials In_d, Ga_d_GW, Zn, O and H, at 450 eV, in a periodic amorphous cell of about 72 metal atoms, made self-consistent at the one k-point (¼, ¼, ¼). Each run begins with a rough one in PBEsol, which in a charged cell gives a BRMIX warning, as it starts from neutral atoms. Every run is a single point at a structure that r²SCAN relaxed in our DFT code, in a cell that a learned potential had quenched. A defect's structure is a minimum from a search about one site. It needn't be the lowest there, nor its charge the stable one. The cell has one defect for about 100 O, and a uniform background cancels any charge. Its O are matched to the perfect film's by the least movement, which also names any vacant site, and a distance from the defect is from the nearest of that site and its H. r²SCAN and LAK are meta-GGAs, and HSE06 is a screened hybrid. A shift is a core electron's binding energy, as XPS sees it, less its element's mean in the perfect cell. An initial-state shift has no hole, and is that of the depth of r²SCAN's 1s level, for the metals too. A shift with the hole comes from the cost in total energy of taking an electron from one atom's O 1s, In 3d, Ga 2p or Zn 2p shell and out of the cell, while the valence electrons relax, without spin, and the atoms and the other core electrons are held. That cost less the 1s level's depth is set against its mean over eight O, or two atoms of that metal, drawn at random from the perfect cell, and the difference is added to the initial-state shift. A defect's cell is aligned with the perfect one on the levels of the half of the atoms that lie furthest from the defect. The atoms described are any hydroxyl's O, the nearest metal to any H on metal and, where electrons are trapped, the nearby metal or pair of metals whose spheres gain most s electrons in r²SCAN. Beside an H, those must also match the metals that hold the electrons in our DFT code. If that leaves no O or no metal, the most changed one is added, which is that within 4 Å whose 1s level the defect moves most, up or down. In, Ga and Zn count as bonded to O within 2.65, 2.35 and 2.5 Å, and to H within 2.45, 2.2 and 2.25, and H to O within 1.3.", "film's_making": "The film is modelled by 7 cubic, periodic and stoichiometric cells of 162 atoms, with no surface and no hydrogen of their own. A learned potential cooled each from a melt, at 10 K/ps from 1,900 to 700 K, at no pressure. 5 more of this film's cells were dropped for beginning to crystallise. r²SCAN relaxed the cells to zero pressure, though a cube keeps a shear stress of about 1 GPa, and aged them: it put a vacancy (neutral, and +2) or a proton at each O, or a hydride beside each metal atom, relaxed, undid that and relaxed again, and kept any form that was over 0.04 eV lower with no O–O or metal–metal bond. A wider search can still find lower ones. A sputtered or ALD film isn't made so, and its structure may differ.", "known_errors": "An initial-state shift can have the wrong sign beside a defect: in our first 450 or so defects, r²SCAN's hole added 0.4 to 1.0 eV at a hydroxyl, and took 0.3 to 1.0 eV from a metal with trapped electrons, 0.2 ± 0.1 from a hydride's metal and 0.1 ± 0.2 from an O beside a vacancy. Beside a charged defect that was alone, with no free carriers, the shifts would be roughly 0.2 eV higher for each positive charge and lower for each negative one, which can be 100% of them, and that isn't added. The few drawn atoms leave the zero of the shifts with a hole unsure by about 0.04 eV, or 8% of a shift of 0.5 eV. In five defects' cells, a cutoff of 600 eV or four k-points moved r²SCAN's shifts by at most 0.01 eV, or 2% of their mean size. Between gases, such shifts were within about 5% of those of PySCF with all electrons, though each metal had only two or three gases. No larger cell was tried, and no second code has repeated a film.", "lab_check": "Against hydroxyls' measured O 1s shifts in eight crystalline hydroxides and oxyhydroxides, r²SCAN's were 14% (0.16 eV) off on average, mostly too small, which passes our bar of 25%. LAK's and HSE06's were 12% off. In amorphous InGaZnO₄, ZnGa₂O₄ and ZnAl₂O₄, seven separations of O 1s from a metal's line, less the same in that metal's own oxide, were 92% (0.23 eV) off in r²SCAN, which misses that bar, though the sources themselves scatter by 0.1 to 0.3 eV. The shifts of metal–metal bonds in GaSe and InSe had the right sign and were 33% too small, but are too few for a test. No shift at a vacancy or a hydride was checked.", "series": "XPS shifts: oxygen vacancies in amorphous In–Zn oxide (In:Zn = 1:1)", "cell": {"name": "cell 2, site 75", "atoms_with_no_defect": "In36 Zn36 O90", "side_Å": 12.77, "film's_density_g/cm³": 6.32}, "charge": "+2", "metals_about_the_vacant_site_in_the_perfect_film": "In3Zn", "atoms_within_4_Å_of_the_defect_or_described_below,_by_their_numbers_in_this_cell,_xyz_in_Å": "the vacant site: 0.00 0.00 0.00; Zn 64: -0.53 1.20 -1.60; O 112: -1.94 0.00 -0.97; In 20: -2.09 -0.03 1.15; O 77: 1.44 1.66 -1.24; In 14: 1.16 -2.23 -0.49; In 7: 2.37 1.14 0.54; O 155: 2.46 -0.97 0.67; Zn 58: 1.02 -1.00 2.37; O 156: -1.13 1.78 1.80; O 104: 0.26 -2.57 1.37; O 158: 1.60 -1.14 -2.28; O 159: 1.68 0.91 2.51; O 90: -0.78 -2.74 -1.44; O 109: -0.94 -0.77 2.98; Zn 45: -0.86 3.12 0.60; O 91: -1.23 2.97 -1.27; Zn 55: -0.02 -1.56 -3.17; O 86: -0.03 1.21 -3.46; Zn 41: 1.94 0.84 -3.07; O 82: -2.95 -1.98 1.26", "atoms": [{"line": "O 1s of atom 77", "is": "the most changed O within 4 Å", "neighbours_(and_how_many_O_each_metal_has)": "Zn at 2.06 Å (4 O), Zn at 2.07 Å (5 O), In at 2.07 Å (5 O), In at 2.19 Å (5 O)", "from_the_defect_Å": 2.52, "in_the_perfect_film": "Zn at 1.98 Å (5 O), Zn at 2.05 Å (4 O), In at 2.08 Å (6 O), In at 2.11 Å (5 O)", "moved_from_there_Å": 0.43, "initial-state_shift_in_r²SCAN_eV": 0.28, "of_which_the_change_from_the_perfect_film_eV": 0.5, "shift_with_the_hole_eV": {"r²SCAN": 0.33, "LAK": 0.34, "HSE06": 0.33}}, {"line": "Zn 2p of atom 45", "is": "the most changed metal within 4 Å", "neighbours": "O at 1.82, 1.85 and 1.91 Å; nearest metal Zn at 2.94 Å", "from_the_defect_Å": 3.29, "in_the_perfect_film": "O at 1.88, 1.90, 1.93 and 2.30 Å; nearest metal In at 3.01 Å", "moved_from_there_Å": 0.46, "initial-state_shift_in_r²SCAN_eV": 0.66, "of_which_the_change_from_the_perfect_film_eV": 0.31, "shift_with_the_hole_eV": {"r²SCAN": 0.44, "LAK": 0.41, "HSE06": 0.44}}], "other_atoms_within_4_Å": {"columns": "the atom (and its neighbours), its distance from the defect in Å, its initial-state shift in r²SCAN, and the change in that from the perfect film, in eV", "rows": ["Zn 64 (4 O) 2.07 0.07 0.28", "O 112 (In2Zn, was In3Zn) 2.17 0.24 0.41", "In 20 (5 O, was 6 O) 2.38 0.16 0.05", "In 14 (5 O, was 6 O) 2.57 0.06 0.27", "In 7 (5 O, was 6 O) 2.69 -0.14 0.08", "O 155 (In3Zn) 2.73 -0.11 0.38", "Zn 58 (5 O) 2.77 -0.20 0.18", "O 156 (InZn2, was InZn3) 2.77 0.32 0.08", "O 104 (In2Zn2) 2.92 -0.15 0.12", "O 158 (InZn3) 3.01 0.42 0.18", "O 159 (In2Zn2) 3.15 0.20 0.25", "O 90 (In3Zn) 3.19 0.17 0.05", "O 109 (In3Zn) 3.22 0.04 0.15", "O 91 (InZn3) 3.46 -0.23 0.01", "Zn 55 (4 O) 3.53 0.41 0.07", "O 86 (Zn4) 3.67 -0.33 -0.05", "Zn 41 (5 O) 3.73 0.25 0.22", "O 82 (In4) 3.77 0.07 0.14"]}, "initial-state_shifts_in_r²SCAN_of_the_cell's_89_O": {"mean_change_from_the_perfect_film_of_the_12_within_4_Å_eV": 0.18, "greatest_eV": {"here": 0.69, "at_the_same_sites_in_the_perfect_film": 0.64}, "number_over_+0.8_eV": {"here": 0, "at_the_same_sites_in_the_perfect_film": 0}}, "rough_addition_to_the_shifts_beside_the_defect_if_it_were_alone,_with_no_background_or_free_carriers,_as_a_point_charge_in_the_film's_calculated_static_permittivity_eV": 0.36, "mean_seconds_for_one_hole_on_16_vCPUs,_with_the_last_two_starting_from_r²SCAN's_orbitals": {"the start in PBEsol": 228, "r²SCAN": 396, "LAK": 420, "HSE06": 1975}, "run_times": ["r²SCAN ground state, with core levels and field gradients, in VASP, 2 runs (161 to 162 atoms): 643 to 1,083 s each on 16 vCPUs (AMD EPYC, Intel Xeon).", "single points with a core hole in r²SCAN, then LAK, then HSE06, in VASP, 2 runs (161 atoms): 2,839 to 3,199 s each on 16 vCPUs (AMD EPYC, Intel Xeon).", "LAK ground state, with core levels and field gradients, in VASP (161 atoms): 548 s on 16 vCPUs (Intel Xeon).", "HSE06 ground state, with core levels and field gradients, in VASP (161 atoms): 2,143 s on 16 vCPUs (Intel Xeon)."]}